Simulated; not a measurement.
{"formula": "Sr2Pt2In", "space_group": "C2/c", "property": "surface energy and work function", "of": {"face": "(1 1 0)", "terminations": ["Pt, with Sr at 0.34 Å beneath it as cut", "2 Sr, with Pt at 1.16 Å beneath it as cut"]}, "method": {"name": "r²SCAN on a slab", "program": "dft", "known_error": "In our r²SCAN tests, work functions were 0.2 eV too low on average and up to 0.7 (37 faces of 16 crystals), and five elements' mean surface energies within 21% of measurement; compounds' are untested."}, "notes": ["The surface stress is rough: in our test on one face of a metal, it went from 0.8 to 1.9 N/m with the mesh and the thickness.", "The cut breaks 16.4 Sr–Pt (3.21 to 3.26 Å), 12.3 Sr–In (3.52 to 3.62 Å), 8.2 Sr–Sr (3.83 to 3.86 Å) and 2.1 Pt–Pt (2.69 Å) bonds per nm², for the two new faces together.", "The slab's two sides differ, so its energy and stress are their means, and any pair of numbers is in the order of the terminations.", "The slab is bare and stoichiometric. A learned potential (PET-OMat) chose its cut and starting positions, from which r²SCAN relaxed it, with its middle held. A reconstruction may have been missed, and no other thickness was tried.", "The values leave out spin–orbit coupling."], "structure": {"cell": {"a": 10.353, "b": 6.016, "c": 8.31, "beta": 103.2}, "sites": [["Sr", "8f", 0.1478, 0.1429, 0.1469], ["Pt", "8f", 0.1376, 0.3615, 0.502], ["In", "4e", 0, 0.6327, 0.25]], "relaxed_in": "r²SCAN", "starting_structure": "a measured one from the Crystallography Open Database", "slab": {"atoms": 30, "thickness_A": 15.5, "surface_cell": {"a": 5.99, "b": 8.31, "gamma": 101.4}}}, "values": {"mean_surface_energy_J_per_m2": 0.92, "work_function_eV": [3.1, 2.59], "mean_tensile_surface_stress_averaged_over_directions_N_per_m": 0.4, "outer_atoms_move_out_from_slab_middle_A": [{"Pt": -0.43}, {"Sr": -0.07}]}, "ground_state": {"method": "r²SCAN", "program": "dft", "energy_above_hull_meV_per_atom": 0, "magnetic_order": "none"}, "notes_on_the_results": {"notes": ["Another cut of this face gives 0.83 J/m²."]}, "run_times": {"this_property": ["The learned potential PET-OMat, first guess at the structure, which DFT may not use (10 atoms): 8 s on 4 vCPUs (Intel Xeon).", "The learned potential PET-OMat, screening and relaxations of candidate slabs, 3 runs (at most 112 atoms): from 31 s (1 face) to 2.7 min (15 faces) on 16 vCPUs, summing to 4.0 min.", "r²SCAN relaxation in a fixed cell, 6 runs (cell with vacuum): from 44 s (30 atoms, 28 k-points, 4 steps) to 2.5 min (30 atoms, 35 k-points, 6 steps) on 16 vCPUs (AMD EPYC), summing to 9.1 min.", "r²SCAN single point, 11 runs: from 22 s (10 atoms, 900 k-points) to 2.6 min (40 atoms, 60 k-points, cell with vacuum) on 16 vCPUs, summing to 16 min.", "Together these used 7.7 vCPU-hours.", "These runs were for 6 cuts of its faces together."]}}